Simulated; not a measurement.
{"material": "ZnO with Mg on 25% of the cation sites, with the dopants in quasi-random arrangement 3, stress-free", "series": ["ZnO with 12 Mg on cation sites, in a cell of 48 formula units, stress-free: the dopants' arrangement changes", "ZnO with n Mg on cation sites, in a cell of 48 formula units, with the dopants in quasi-random arrangement 3, stress-free: the number n changes"], "method": "Plane-wave PAW DFT in our DFT code, with static nuclei, in a neutral periodic cell of 48 formula units, Zn36Mg12O48. Structures were searched with the learned potential PET-MAD, which also proposed the steps, and relaxed on r²SCAN+rVV10's forces at the k-point (¼, ¼, ¼). Values in r²SCAN, PBEsol and LDA are each relaxed again in that functional, on its own lattice, and HSE06's are single points on the r²SCAN+rVV10 structures. Energies, gaps and charges are taken on four k-points that include Γ, after a search for lower electronic states, which also tries spin in the main method, and in the others if the gap is narrow. A gap is between the last filled and the first empty level there, a defect's included. The smooth cutoff is centred at 570 eV, or 510 eV in HSE06. The cell's size and c/a are free, and it keeps its hexagonal or cubic shape. The cations are in one fixed quasi-random arrangement. Coordinations are Hoppe's effective ones, with their weighted bond lengths. The layered structure is the wurtzite's own cell, relaxed with each column's mean buckling held at zero, so it needn't be a minimum. Rock salt and zinc blende have a quasi-random arrangement of their own. Two cells' levels are lined up by the mean electrostatic potential at their O atoms. There is no vibrational, surface or interface energy.", "known_errors": ["The checks against measurements give mean differences, for r²SCAN+rVV10 unless another method is named. Our marks were set beforehand. A value's is in brackets, and changes between compositions or stresses have to be within 50% of their size, with 80% going the right way.", "The lattice constant a, against AlScN and GaScN films: 0.8% off on 13 values (mark 1%); the changes are 31% off; 9 of 9 go the right way. This met our marks.", "The ratio c/a, against AlScN, AlBN, GaScN and ZnMgO films: 0.9% off on 20 values (mark 1.5%); the changes are 33% off; 12 of 12 go the right way. This met our marks.", "The HSE06 gap, against AlScN, AlBN, AlYN and ZnMgO films: 12% off on 13 values (mark 10%); the changes are 39% off; 7 of 8 go the right way. This missed our marks.", "The dopant's share past which rock salt is lower than wurtzite, against where it first appears in films: 33% off on 4 values (mark 25%). This missed our marks. It's 49% against 35 to 40% in AlScN, 37% against 58% in ZnMgO, and 19% against 30% in AlCrN.", "Other dopants weren't checked, nor the effects of vacancies or strain.", "VASP's r²SCAN+rVV10 differs by 1% on 7 energies (of 339 meV per formula unit on average).", "In undoped crystals, on 33 energies (of 350 meV per formula unit on average), the differences from the RPA are 3% for r²SCAN+rVV10, 5% for r²SCAN, 9% for PBEsol, 6% for LDA and 4% for HSE06.", "A doped cell's stress-free phases are searched twice, the second time harder. So a lower form may remain.", "Another quasi-random arrangement of the dopants changed 36 energies between phases by 5% on average, and 27 meV per formula unit at most."], "energy_over_the_wurtzite_phase_meV_per_formula_unit": {"layered hexagonal (held flat)": {"r²SCAN+rVV10": 58.8, "r²SCAN": 70.3, "PBEsol": 72.0, "LDA": 68.8, "HSE06": 83.7, "methods_agree_on_the_sign": "yes"}, "rock salt": {"r²SCAN+rVV10": 49.5, "r²SCAN": 100.1, "PBEsol": 110.3, "LDA": 91.8, "HSE06": 153.3, "methods_agree_on_the_sign": "yes"}, "zinc blende": {"r²SCAN+rVV10": 24.6, "r²SCAN": 25.0, "PBEsol": 20.7, "LDA": 19.8, "HSE06": 29.9, "methods_agree_on_the_sign": "yes"}}, "lowest_of_these": {"r²SCAN+rVV10": "wurtzite", "r²SCAN": "wurtzite", "PBEsol": "wurtzite", "LDA": "wurtzite", "HSE06": "wurtzite"}, "changes": {"from": "ZnO with Mg on 25% of the cation sites, stress-free", "the wurtzite phase's own energy, in meV per formula unit": {"r²SCAN+rVV10": 0.4, "r²SCAN": 0.4, "PBEsol": 0.6, "LDA": 0.7, "HSE06": 0.5, "methods_agree_on_the_sign": "too close to tell"}, "the layered hexagonal (held flat) phase's energy over the wurtzite phase's, in meV per formula unit": {"r²SCAN+rVV10": -0.9, "r²SCAN": -0.9, "PBEsol": -1.1, "LDA": -1.0, "HSE06": -1.1, "methods_agree_on_the_sign": "too close to tell"}, "the rock salt phase's energy over the wurtzite phase's, in meV per formula unit": {"r²SCAN+rVV10": -0.6, "r²SCAN": -0.7, "PBEsol": -0.9, "LDA": -0.9, "HSE06": -0.6, "methods_agree_on_the_sign": "too close to tell"}, "the zinc blende phase's energy over the wurtzite phase's, in meV per formula unit": {"r²SCAN+rVV10": -0.2, "r²SCAN": -0.3, "PBEsol": -0.5, "LDA": -0.5, "HSE06": -0.3, "methods_agree_on_the_sign": "too close to tell"}, "the wurtzite phase's gap, in eV": {"r²SCAN+rVV10": -0.06, "r²SCAN": -0.06, "PBEsol": -0.05, "LDA": -0.06, "HSE06": -0.06, "methods_agree_on_the_sign": "yes"}, "the wurtzite phase's last filled and first empty levels, in eV": {"HSE06": [0.05, -0.01]}}, "phases": {"wurtzite": {"search": "PET-MAD relaxed 51 starts, of which 51 kept this phase, and r²SCAN+rVV10 refined 2.", "r²SCAN+rVV10": {"a_A": 3.235, "c_A": 5.168, "c_over_a": 1.597, "mean_u": 0.3822, "least_and_most_buckling_of_a_column_A": [0.6, 0.61], "volume_per_cation_site_A3": 23.42, "by_element": {"Zn": {"coordination": 4.0, "bond_A": 1.97, "bader_charge_e": 1.28}, "Mg": {"coordination": 4.0, "bond_A": 1.96, "bader_charge_e": 1.74}, "O": {"coordination": 4.0, "bond_A": 1.967, "bader_charge_e": -1.39}}}, "r²SCAN": {"a_A": 3.244, "c_A": 5.184}, "PBEsol": {"a_A": 3.241, "c_A": 5.188}, "LDA": {"a_A": 3.2, "c_A": 5.128}, "gap_eV": {"r²SCAN+rVV10": 1.77, "r²SCAN": 1.81, "PBEsol": 1.24, "LDA": 1.34, "HSE06": 3.09}}, "layered hexagonal (held flat)": {"r²SCAN+rVV10": {"a_A": 3.433, "c_A": 4.363, "c_over_a": 1.271, "mean_u": 0.5, "least_and_most_buckling_of_a_column_A": [0.0, 0.0], "volume_per_cation_site_A3": 22.26, "by_element": {"Zn": {"coordination": 4.6, "bond_A": 2.032, "bader_charge_e": 1.3}, "Mg": {"coordination": 4.8, "bond_A": 2.028, "bader_charge_e": 1.74}, "O": {"coordination": 4.6, "bond_A": 2.031, "bader_charge_e": -1.41}}}, "r²SCAN": {"a_A": 3.439, "c_A": 4.382}, "PBEsol": {"a_A": 3.435, "c_A": 4.395}, "LDA": {"a_A": 3.396, "c_A": 4.331}, "gap_eV": {"r²SCAN+rVV10": 1.8, "r²SCAN": 1.85, "PBEsol": 1.27, "LDA": 1.39, "HSE06": 3.08}, "last_filled_and_first_empty_levels'_shifts_from_the_wurtzite_phase_eV": {"HSE06": [0.12, 0.1]}}, "rock salt": {"search": "PET-MAD relaxed 51 starts, of which 51 kept this phase, and r²SCAN+rVV10 refined 2.", "r²SCAN+rVV10": {"a_A": 4.24, "volume_per_cation_site_A3": 19.06, "by_element": {"Zn": {"coordination": 6.0, "bond_A": 2.125, "bader_charge_e": 1.33}, "Mg": {"coordination": 6.0, "bond_A": 2.103, "bader_charge_e": 1.75}, "O": {"coordination": 6.0, "bond_A": 2.12, "bader_charge_e": -1.43}}}, "r²SCAN": {"a_A": 4.252}, "PBEsol": {"a_A": 4.252}, "LDA": {"a_A": 4.2}, "gap_eV": {"r²SCAN+rVV10": 2.17, "r²SCAN": 2.17, "PBEsol": 1.45, "LDA": 1.69, "HSE06": 3.37}, "last_filled_and_first_empty_levels'_shifts_from_the_wurtzite_phase_eV": {"HSE06": [0.23, 0.51]}}, "zinc blende": {"search": "PET-MAD relaxed 51 starts, of which 51 kept this phase, and r²SCAN+rVV10 refined 2.", "r²SCAN+rVV10": {"a_A": 4.541, "volume_per_cation_site_A3": 23.4, "by_element": {"Zn": {"coordination": 4.0, "bond_A": 1.969, "bader_charge_e": 1.27}, "Mg": {"coordination": 4.0, "bond_A": 1.958, "bader_charge_e": 1.73}, "O": {"coordination": 4.0, "bond_A": 1.966, "bader_charge_e": -1.39}}}, "r²SCAN": {"a_A": 4.554}, "PBEsol": {"a_A": 4.552}, "LDA": {"a_A": 4.495}, "gap_eV": {"r²SCAN+rVV10": 1.72, "r²SCAN": 1.76, "PBEsol": 1.19, "LDA": 1.3, "HSE06": 3.02}, "last_filled_and_first_empty_levels'_shifts_from_the_wurtzite_phase_eV": {"HSE06": [-0.03, -0.11]}}}, "r²SCAN+rVV10_structure_of_the_wurtzite_phase": {"cell_A": [[9.706, 0.0, 0.0], [0.0, 11.207, 0.0], [0.0, 0.0, 10.336]], "fractional_positions": {"Zn": "0.9996 0.9998 0.9999; 0.1663 0.2494 0.9995; 0.9984 0.1663 0.2492; 0.1667 0.4160 0.2487; 0.0004 0.9993 0.4989; 0.1669 0.2505 0.4990; 0.0001 0.1664 0.7492; 0.1667 0.4165 0.7492; 0.0004 0.4988 0.0005; 0.0000 0.5008 0.4997; 0.1663 0.7495 0.5012; 0.9987 0.6665 0.7517; 0.1675 0.9180 0.7515; 0.3343 0.0006 0.0017; 0.4992 0.2514 0.9999; 0.3339 0.1679 0.2497; 0.5002 0.4173 0.2494; 0.4999 0.2507 0.4996; 0.3333 0.1662 0.7500; 0.4993 0.4165 0.7496; 0.3331 0.4992 0.9996; 0.5024 0.9161 0.2512; 0.3328 0.5013 0.4992; 0.3339 0.6661 0.7523; 0.4984 0.9170 0.7513; 0.8340 0.2499 0.0007; 0.6665 0.0007 0.5013; 0.8327 0.2502 0.5003; 0.6666 0.1677 0.7512; 0.8344 0.4162 0.7510; 0.8324 0.7497 0.0012; 0.6654 0.6656 0.2508; 0.8311 0.9173 0.2498; 0.6677 0.5002 0.5009; 0.6677 0.6679 0.7514; 0.8344 0.9157 0.7504", "Mg": "0.1662 0.7496 0.9989; 0.0022 0.6665 0.2484; 0.1658 0.9159 0.2489; 0.3333 0.0005 0.4987; 0.5006 0.7506 0.9996; 0.3322 0.6668 0.2493; 0.5002 0.7492 0.5005; 0.6664 0.0001 0.9982; 0.6664 0.1657 0.2496; 0.8340 0.4162 0.2494; 0.6668 0.5003 0.9988; 0.8344 0.7494 0.4987", "O": "0.9996 0.9994 0.1912; 0.1660 0.2493 0.1904; 0.9998 0.1667 0.4409; 0.1666 0.4170 0.4404; 0.0004 0.9997 0.6906; 0.1668 0.2499 0.6905; 0.9997 0.1663 0.9403; 0.1667 0.4161 0.9403; 0.9996 0.5000 0.1917; 0.1670 0.7502 0.1891; 0.0001 0.6671 0.4389; 0.1676 0.9165 0.4395; 0.0001 0.5003 0.6909; 0.1666 0.7501 0.6933; 0.9997 0.6664 0.9428; 0.1673 0.9165 0.9428; 0.3333 0.9997 0.1935; 0.5010 0.2502 0.1912; 0.3334 0.1667 0.4410; 0.5003 0.4176 0.4411; 0.3332 0.0002 0.6889; 0.5000 0.2500 0.6908; 0.3334 0.1666 0.9409; 0.5005 0.4175 0.9407; 0.3332 0.5004 0.1911; 0.4991 0.7493 0.1904; 0.3339 0.6678 0.4396; 0.4997 0.9160 0.4428; 0.3332 0.5003 0.6905; 0.4999 0.7500 0.6912; 0.3337 0.6672 0.9435; 0.5003 0.9166 0.9421; 0.6662 0.0008 0.1884; 0.8319 0.2501 0.1919; 0.6663 0.1667 0.4397; 0.8335 0.4167 0.4397; 0.6668 0.0002 0.6932; 0.8333 0.2500 0.6911; 0.6664 0.1668 0.9425; 0.8329 0.4166 0.9422; 0.6680 0.4992 0.1891; 0.8339 0.7492 0.1933; 0.6669 0.6671 0.4424; 0.8326 0.9162 0.4415; 0.6672 0.5002 0.6927; 0.8338 0.7498 0.6889; 0.6659 0.6666 0.9422; 0.8327 0.9163 0.9414"}}, "run_times": ["one phase's search with PET-MAD, and its r²SCAN+rVV10 relaxations in our DFT code, 3 runs (96 atoms): 59 to 64 s each on 16 vCPUs (AMD EPYC).", "one phase's search with PET-MAD, and its r²SCAN+rVV10 relaxations in our DFT code, 3 runs (96 atoms): 119 to 266 s each on 8 vCPUs (AMD EPYC 9755, Intel Xeon).", "one route's r²SCAN+rVV10 relaxations and elastic bands in our DFT code, with starts and steps from PET-MAD (96 atoms): 254 s on 16 vCPUs (AMD EPYC).", "r²SCAN+rVV10 single points in our DFT code, with a search for lower electronic states and Bader charges (96 atoms): 875 s on 8 vCPUs (Intel Xeon).", "the phases, bands and saddle relaxed again in r²SCAN, in our DFT code, with steps from PET-MAD (96 atoms): 411 s on 8 vCPUs (Intel Xeon).", "r²SCAN single points in our DFT code, with a search for lower electronic states (96 atoms): 149 s on 8 vCPUs (Intel Xeon).", "the phases, bands and saddle relaxed again in PBEsol, in our DFT code, with steps from PET-MAD (96 atoms): 315 s on 8 vCPUs (Intel Xeon).", "PBEsol single points in our DFT code, with a search for lower electronic states (96 atoms): 105 s on 8 vCPUs (Intel Xeon).", "the phases, bands and saddle relaxed again in LDA, in our DFT code, with steps from PET-MAD (96 atoms): 891 s on 8 vCPUs (Intel Xeon).", "LDA single points in our DFT code, with a search for lower electronic states (96 atoms): 288 s on 8 vCPUs (Intel Xeon).", "HSE06 single points in our DFT code, with a search for lower electronic states (96 atoms): 42 s on one H100."]}